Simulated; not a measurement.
{"formula": "Zn5Te4S", "space_group": "Imm2", "property": "point defect", "of": {"defect": "interstitial S"}, "method": {"name": "HSE06 supercell at one k-point, with the atoms held where r²SCAN+rVV10 left them after a search in PBEsol, and corrected for its size", "program": "VASP 6.6.1, with our DFT code for the band gap and the permittivities, and pydefect 0.10.1 for the correction"}, "notes": ["Charges from 0 to −2 were calculated, in a supercell of 50 atoms whose images lie 10.3 Å apart. There, at one mean-value k-point, away from Γ, VASP relaxed nine defect structures with PBEsol, and then, with r²SCAN+rVV10, the best at each charge that the defect held. A relaxation stops, often at its first step in the second functional, once it is predicted to gain under 4 meV more in the first or 8 meV in the second, and that gain is counted. One that runs out of steps may have up to 50 meV left. The size correction (after Kumagai and Oba) uses a static permittivity of 10.1 to 10.5 by axis.", "Only its likeliest places were calculated, so a lower one may have been missed. Only the nearest neighbours are listed, so longer bonds may be left out.", "The remaining notes are on the crystal's structure and ground state.", "The gap in r²SCAN+rVV10 is typically 20 to 30% too narrow, by our tests.", "With spin–orbit coupling a gap in r²SCAN+rVV10 is usually too narrow, so it needn't be nearer the real one than the gap without."], "caution": "Some of these results are doubtful; see the notes after them.", "structure": {"cell": {"a": 4.204, "b": 21.059, "c": 5.909}, "sites": [["Zn", "2a", 0, 0, 0], ["Zn", "4d", 0, 0.2007, 0.0522], ["Zn", "4d", 0, 0.4113, 0.0535], ["Te", "4d", 0, 0.0953, 0.2894], ["Te", "4d", 0, 0.3048, 0.2916], ["S", "2b", 0, 0.5, 0.2928]], "relaxed_in": "r²SCAN+rVV10", "starting_structure": "a calculated one, made by putting other elements into a structure from the Materials Project or the Crystallography Open Database and relaxing it with the learned potential PET-OMat"}, "values": {"host_band_gap_eV": 1.97, "stable_charges": [0, -2], "further_charges_may_be_stable": true, "transition_levels": [{"charges": "0/-2", "above_valence_band_eV": 1.82, "below_conduction_band_eV": 0.15}]}, "ground_state": {"method": "r²SCAN+rVV10", "program": "our DFT code", "energy_above_hull_meV_per_atom": 30, "magnetic_order": "none"}, "notes_on_the_results": {"notes": ["VASP then ran HSE06 on three of the defect's structures and on the perfect cell, with the atoms held. Those are the states that were stable in r²SCAN or might become so, and the hybrid hasn't tested any other charge. The valence-band top is the perfect cell's highest level, moved by r²SCAN's step from its k-point to the true top, and the gap of 2.0 eV is HSE06's by our DFT code. These values leave out spin–orbit coupling, which narrows the ground state's gap by 0.16 eV.", "As the Fermi level rises through the gap, the defect's charge goes from 0 to −2. (0/−2) lies 1.82 eV above the valence-band top and 0.15 eV below the conduction-band bottom. It takes more than one electron at once (negative U), and there the charge −1 lies 0.61 eV higher. No positive state was found to be stable in the gap.", "Counting from the valence-band top, the study from r²SCAN+rVV10's energies, in the same gap, has (0/−2) at 1.70 eV.", "At a charge of −2, it has 4 Zn at 2.19 to 2.52 Å. At a charge of 0, it has 1 S at 2.04 Å and 2 Zn at 2.30 to 2.33 Å, and one S atom has moved 1.0 Å away from it.", "No run was made at a positive charge, since the search stops where PBEsol shows no level of the defect's own for more holes, so such a state isn't ruled out. That near the conduction-band bottom, and at so high a charge, (0/−2) may not lie in the gap at all, given the error of the correction for the cell's size. Not every starting structure settled in the search for a distortion that traps a hole at a charge of −2, so a lower state at a charge of −1 may have been missed."], "on_the_method": {"known_error": "This sort of defect wasn't checked systematically, but donors' levels deeper than 0.1 eV were 0.3 eV from measured ones on average, and anion vacancies' 0.5 eV."}}, "run_times": {"this_property": ["Our DFT code, r²SCAN single point, 2 runs (10 atoms): 11 s (40 k-points) and 23 s (200 k-points) on 4 vCPUs (AMD EPYC).", "Our DFT code, r²SCAN single point with band energies, 3 runs (10 atoms): from 10 s (40 k-points, bands at 8 k-points) to 23 s (40 k-points, bands at 60 k-points) on 4 vCPUs, summing to 46 s.", "Our DFT code, HSE06 single point with band energies (10 atoms, 48 k-points, bands at 1 k-point): 91 s on 16 vCPUs (AMD EPYC).", "Our DFT code, r²SCAN DFPT Γ-point phonons, permittivity and Born charges with their ground state (10 atoms, 64 k-points, 432-point k-mesh for the density and further k-points of its own for the field's response): 7.2 min on 4 vCPUs (Intel Xeon Platinum 8488C).", "pydefect, finite-size charge corrections, 15 runs: 2 to 4 s each on 4 vCPUs, summing to 38 s.", "Its runs, timed or not, include those on the perfect crystal, and the semilocal search for the defect's structures."]}}